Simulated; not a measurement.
{"formula": "Ca4AgAuN", "space_group": "Cmcm", "property": "optical response and colour of a metal", "method": {"name": "r²SCAN", "program": "dft", "known_error": "In our tests on 21 metals, its reflectance near 633 nm missed the measured one by 4 percentage points in the median, but by 19 to 28 in copper, TiN and AuAl₂, and in an earlier test by 38 in VN."}, "notes": ["The spectrum is that of independent particles, without local fields or spin–orbit coupling. The free electrons' damping isn't calculated, but taken as 0.1 eV. The transitions between bands are smeared by 0.1 eV, and their lifetimes, which would smooth peaks and dips, are left out.", "A reflectance is a flat surface's at normal incidence, and the colour is that of its mirror reflection in daylight. They and ε are means over polarisations. The film is free-standing and has that mean ε, and the sunlight is AM1.5G. The sphere is far smaller than the wavelength, and a value for a range is a mean over photon energy. The dip is the lowest clear local minimum from 390 to 750 nm, and its place is only rough.", "The lowest plasmon is taken as the first energy at which ε₁ rises through zero with an ε₂ under 2, or under 5 if that zero is sharp. The strongest peak of energy loss can lie far higher."], "structure": {"cell": {"a": 6.725, "b": 15.21, "c": 6.735}, "sites": [["Ca", "4c", 0, 0.0866, 0.25], ["Ca", "4c", 0, 0.4097, 0.25], ["Ca", "8d", 0.25, 0.25, 0], ["Ag", "4c", 0, 0.6077, 0.25], ["Au", "4c", 0, 0.8871, 0.25], ["N", "4c", 0, 0.2498, 0.25]], "relaxed_in": "r²SCAN", "starting_structure": "a calculated one from the Alexandria database"}, "values": {"unscreened_plasma_energy_of_free_electrons_eV": 2.84, "least_unscreened_plasma_energy_over_polarisations_eV": 2.54, "polarisation_of_plasmon_and_onset": "along a", "lowest_plasmon_eV": 7.04, "interband_onset_eV": null, "reflectance_percent": {"450 nm": 22, "550 nm": 55, "633 nm": 34, "650 nm": 40}, "permittivity_at_633_nm": {"ε1": 0.2, "ε2": 5.9}, "dip_in_reflectance": {"wavelength_nm": 440, "reflectance_percent": 21}, "interband_ε2": {"0.5 eV": 13, "0.75 eV": 16, "1 eV": 18, "1.25 eV": 33, "1.5 eV": 14, "2 eV": 7.2, "3 eV": 5.0, "5 eV": 3.4}, "colour_CIELAB": {"L*": 74, "a*": -15, "b*": 28, "C*": 31}, "sunlight_absorbed_by_an_opaque_piece_percent": 50, "daylight_through_a_10_nm_film_percent": 51, "width_of_hyperbolic_range_eV": 0.0, "absorption_of_a_small_sphere_in_water_um2_per_um3": {"400 to 700 nm": 33, "700 to 1350 nm": 8.0}, "mean_interband_ε2_from_800_to_2500_nm": 20}, "ground_state": {"method": "r²SCAN", "program": "dft", "energy_above_hull_meV_per_atom": 58, "magnetic_order": "none"}, "notes_on_the_results": {"notes": ["The free electrons' plasma energy is 2.84 eV (3.0 along a, 2.5 along b and 3.0 along c). The plasmon is given for light polarised along a, where the crystal conducts best. That polarisation's ε₁ first rises through zero at 0.75 eV, but with an ε₂ of 14 that is too damped to count as a plasmon. The lowest zero that is sharp, or has little loss, is the plasmon at 7.04 eV. By axis, the lowest plasmons are: 7.04 eV (a zero at 0.75 eV is too damped) along a, 2.30 eV (a zero at 0.51 eV is too damped) along b and 7.03 eV (a zero at 0.75 eV is too damped) along c.", "Up to 8 eV, the mean ε₂ of the transitions between bands has local peaks of 34 at 1.2 eV, 12 at 2.1 eV, 7.0 at 3.4 eV and 5.8 at 5.4 eV. For light polarised along a, the ε₂ of the transitions between bands is already over 1 at 0.3 eV, the lowest energy that is looked at, so no onset is given. A clear window, in which it stays under 1 just above the plasmon, is looked for only where the plasmon lies under 5 eV.", "At 633 nm, by axis, ε is 1.5 + 6.1i along a, −2.0 + 5.7i along b and 1.2 + 6.0i along c. Depending on the polarisation, it reflects 30% along a, 43% along b and 30% along c, a contrast of 13 points.", "Between 0.5 and 5 eV, a small sphere of it in water absorbs with its most prominent peak at 2.40 eV, where its cross-section for each volume is 52 μm² per μm³ and ε is −3.1 + 3.8i for the polarisation that absorbs most. The sphere's plasmon needs ε₁ near −3.5 and a small ε₂.", "From 3.36 eV to 4.69 eV, ε₁ is negative for one polarisation and positive for another, and that is the widest of several such stretches. But to count as hyperbolic it has to be larger in size than ε₂ in both, and no such range is 0.05 eV wide. Within that stretch it comes nearest at 3.53 eV, where ε is −2.4 + 6.0i along a, 2.9 + 7.3i along b and −1.7 + 6.3i along c."]}, "run_times": {"this_property": ["r²SCAN single point with independent-particle optics (14 atoms, 200 k-points, 100-point k-mesh for the optics, 220 bands, k·p interpolation between the k-points): 3.0 min on 4 vCPUs (AMD EPYC)."]}}